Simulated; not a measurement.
{"series": "Ions by the loss of X from Si(dmae)X3, in the gas", "what_changes": "the ligand X", "about": "These values are gathered from the members' own records, and the series may have further members that aren't given here. A pair of members is compared in the methods that have both. The methods disagree on it if two put it in opposite orders, each by more than any stated margin, and it's otherwise too close to tell if one is within that margin. Signs are counted likewise. A percentage is null where the mean size is within the margin. Agreement between methods doesn't show that they're right.", "quantities": [{"quantity": "the threshold at 0 K of dissociative attachment, with the electron on what is lost, in eV", "methods_and_checks": ["A threshold is the least energy that an electron has to bring for the parts at rest, with no barrier or resonance calculated, and a negative one means that the step gives out energy. Single points in PySCF, in a triple-zeta basis with diffuse functions (quadruple zeta for CCSD(T)), on ωB97X-D3(BJ) structures, with a shared spin–orbit shift and, unless the value is vertical, zero-point energy. A member may never have been made. Each ion has the lowest form that any start reached. Other isomers weren't searched for, and may lie lower. Thresholds of attachment aren't checked against measurements."], "members": [{"member": "e⁻ + SiH3(dmae) → SiH2(dmae) + H⁻ (X = H)", "ωB97M-V": 3.1, "PBE0-D3(BJ)": 3.02, "r²SCAN-D4": 2.92, "B2GP-PLYP-D3(BJ)": 3.24, "CCSD(T)": 3.13}, {"member": "e⁻ + SiMe3(dmae) → SiMe2(dmae) + CH3⁻ (X = Me)", "ωB97M-V": 3.97, "PBE0-D3(BJ)": 3.84, "r²SCAN-D4": 3.72, "B2GP-PLYP-D3(BJ)": 3.89}, {"member": "e⁻ + SiF3(dmae) → SiF2(dmae) + F⁻ (X = F)", "ωB97M-V": 3.56, "PBE0-D3(BJ)": 3.34, "r²SCAN-D4": 3.37, "B2GP-PLYP-D3(BJ)": 3.44}, {"member": "e⁻ + SiCl3(dmae) → SiCl2(dmae) + Cl⁻ (X = Cl)", "ωB97M-V": 1.02, "PBE0-D3(BJ)": 0.86, "r²SCAN-D4": 0.79, "B2GP-PLYP-D3(BJ)": 0.97}, {"member": "e⁻ + Si(OMe)3(dmae) → Si(OMe)2(dmae) + OCH3⁻ (X = OMe, methoxo)", "ωB97M-V": 3.72, "PBE0-D3(BJ)": 3.44, "r²SCAN-D4": 3.36, "B2GP-PLYP-D3(BJ)": 3.65}], "agreement": {"margin": 0.05, "all methods": {"on_each_member's_sign": {"agree": 5, "disagree": 0}, "on_each_pair's_order": {"agree": 9, "disagree": 0, "too_close_to_tell": 1}}, "PBE0-D3(BJ) against ωB97M-V": {"on_each_member's_sign": {"agree": 5, "disagree": 0}, "on_each_pair's_order": {"agree": 10, "disagree": 0}, "mean_difference": -0.174, "mean_absolute_difference_as_percent_of_the_mean_size": 5.7, "mean_absolute_difference_in_changes_between_members_as_percent_of_their_mean_size": 7.5}, "r²SCAN-D4 against ωB97M-V": {"on_each_member's_sign": {"agree": 5, "disagree": 0}, "on_each_pair's_order": {"agree": 9, "disagree": 0, "too_close_to_tell": 1}, "mean_difference": -0.242, "mean_absolute_difference_as_percent_of_the_mean_size": 7.9, "mean_absolute_difference_in_changes_between_members_as_percent_of_their_mean_size": 6.4}, "B2GP-PLYP-D3(BJ) against ωB97M-V": {"on_each_member's_sign": {"agree": 5, "disagree": 0}, "on_each_pair's_order": {"agree": 10, "disagree": 0}, "mean_difference": -0.036, "mean_absolute_difference_as_percent_of_the_mean_size": 3.0, "mean_absolute_difference_in_changes_between_members_as_percent_of_their_mean_size": 8.4}}}, {"quantity": "the threshold at 0 K of dissociative ionisation, in eV", "methods_and_checks": ["A threshold is the least energy that an electron has to bring for the parts at rest, with no barrier or resonance calculated, and a negative one means that the step gives out energy. Single points in PySCF, in a triple-zeta basis with diffuse functions (quadruple zeta for CCSD(T)), on ωB97X-D3(BJ) structures, with a shared spin–orbit shift and, unless the value is vertical, zero-point energy. A member may never have been made. Each ion has the lowest form that any start reached. Other isomers weren't searched for, and may lie lower. The check that follows covers only the members that are marked as within it. On 16 measured thresholds of dissociative ionisation (of halomethanes, three hydrides and three carbonyls), ωB97M-V is off by a mean of 0.25 eV (2.1%), which passes the limit of 3% that was set beforehand, as do its trends."], "members": [{"member": "e⁻ + SiH3(dmae) → SiH2(dmae)⁺ (rearranged) + H + 2 e⁻ (X = H)", "note": "SiH2(dmae)⁺ has 1 new Si–N contact at a bonding distance (1.87 Å). So this value isn't comparable with an intact ion's.", "ωB97M-V": 8.19, "PBE0-D3(BJ)": 8.13, "r²SCAN-D4": 8.21, "B2GP-PLYP-D3(BJ)": 8.08, "CCSD(T)": 8.19}, {"member": "e⁻ + SiMe3(dmae) → SiMe2(dmae)⁺ (rearranged) + CH3 + 2 e⁻ (X = Me)", "note": "SiMe2(dmae)⁺ has 1 new Si–N contact at a bonding distance (1.90 Å). So this value isn't comparable with an intact ion's.", "ωB97M-V": 7.72, "PBE0-D3(BJ)": 7.66, "r²SCAN-D4": 7.56, "B2GP-PLYP-D3(BJ)": 7.6}, {"member": "e⁻ + SiF3(dmae) → SiF2(dmae)⁺ + F + 2 e⁻ (X = F)", "ωB97M-V": 11.58, "PBE0-D3(BJ)": 11.45, "r²SCAN-D4": 11.62, "B2GP-PLYP-D3(BJ)": 11.51}, {"member": "e⁻ + SiCl3(dmae) → SiCl2(dmae)⁺ + Cl + 2 e⁻ (X = Cl)", "ωB97M-V": 9.31, "PBE0-D3(BJ)": 9.28, "r²SCAN-D4": 9.35, "B2GP-PLYP-D3(BJ)": 9.2}, {"member": "e⁻ + Si(OMe)3(dmae) → Si(OMe)2(dmae)⁺ + OCH3 + 2 e⁻ (X = OMe, methoxo)", "ωB97M-V": 8.93, "PBE0-D3(BJ)": 8.77, "r²SCAN-D4": 8.81, "B2GP-PLYP-D3(BJ)": 8.91}], "agreement": {"margin": 0.05, "all methods": {"on_each_member's_sign": {"agree": 5, "disagree": 0}, "on_each_pair's_order": {"agree": 10, "disagree": 0}}, "PBE0-D3(BJ) against ωB97M-V": {"on_each_member's_sign": {"agree": 5, "disagree": 0}, "on_each_pair's_order": {"agree": 10, "disagree": 0}, "mean_difference": -0.088, "mean_absolute_difference_as_percent_of_the_mean_size": 1.0, "mean_absolute_difference_in_changes_between_members_as_percent_of_their_mean_size": 3.7}, "r²SCAN-D4 against ωB97M-V": {"on_each_member's_sign": {"agree": 5, "disagree": 0}, "on_each_pair's_order": {"agree": 10, "disagree": 0}, "mean_difference": -0.036, "mean_absolute_difference_as_percent_of_the_mean_size": 0.8, "mean_absolute_difference_in_changes_between_members_as_percent_of_their_mean_size": 6.3}, "B2GP-PLYP-D3(BJ) against ωB97M-V": {"on_each_member's_sign": {"agree": 5, "disagree": 0}, "on_each_pair's_order": {"agree": 10, "disagree": 0}, "mean_difference": -0.086, "mean_absolute_difference_as_percent_of_the_mean_size": 0.9, "mean_absolute_difference_in_changes_between_members_as_percent_of_their_mean_size": 2.7}}}, {"quantity": "the threshold at 0 K of dissociative attachment, with the electron on what remains, in eV", "methods_and_checks": ["A threshold is the least energy that an electron has to bring for the parts at rest, with no barrier or resonance calculated, and a negative one means that the step gives out energy. Single points in PySCF, in a triple-zeta basis with diffuse functions (quadruple zeta for CCSD(T)), on ωB97X-D3(BJ) structures, with a shared spin–orbit shift and, unless the value is vertical, zero-point energy. A member may never have been made. Each ion has the lowest form that any start reached. Other isomers weren't searched for, and may lie lower. Thresholds of attachment aren't checked against measurements."], "members": [{"member": "e⁻ + SiH3(dmae) → SiH2(dmae)⁻ + H (X = H)", "ωB97M-V": 2.62, "PBE0-D3(BJ)": 2.58, "r²SCAN-D4": 2.61, "B2GP-PLYP-D3(BJ)": 2.72, "CCSD(T)": 2.67}, {"member": "e⁻ + SiMe3(dmae) → SiMe2(dmae)⁻ + CH3 (X = Me)", "ωB97M-V": 2.99, "PBE0-D3(BJ)": 2.96, "r²SCAN-D4": 2.82, "B2GP-PLYP-D3(BJ)": 2.99}, {"member": "e⁻ + SiF3(dmae) → SiF2(dmae)⁻ (rearranged) + F (X = F)", "note": "SiF2(dmae)⁻ has 1 stretched or broken Si–N bond (4.84 Å). So this value isn't comparable with an intact ion's.", "ωB97M-V": 5.08, "PBE0-D3(BJ)": 5.03, "r²SCAN-D4": 5.24, "B2GP-PLYP-D3(BJ)": 5.19}, {"member": "e⁻ + SiCl3(dmae) → SiCl2(dmae)⁻ (as loosely held pieces) + Cl (X = Cl)", "note": "SiCl2(dmae)⁻ has 1 stretched or broken Si–Cl bond (5.72 Å). Without the long bond, its pieces are C4H10ClNOSi (Hirshfeld charge -0.26) and Cl (Hirshfeld charge -0.74). So this value isn't comparable with an intact ion's.", "ωB97M-V": 2.29, "PBE0-D3(BJ)": 2.36, "r²SCAN-D4": 2.46, "B2GP-PLYP-D3(BJ)": 2.32}, {"member": "e⁻ + Si(OMe)3(dmae) → Si(OMe)2(dmae)⁻ (rearranged) + OCH3 (X = OMe, methoxo)", "note": "Si(OMe)2(dmae)⁻ has 1 stretched or broken Si–N bond (4.32 Å). So this value isn't comparable with an intact ion's.", "ωB97M-V": 3.79, "PBE0-D3(BJ)": 3.68, "r²SCAN-D4": 3.7, "B2GP-PLYP-D3(BJ)": 3.98}], "agreement": {"margin": 0.05, "all methods": {"on_each_member's_sign": {"agree": 5, "disagree": 0}, "on_each_pair's_order": {"agree": 10, "disagree": 0}}, "PBE0-D3(BJ) against ωB97M-V": {"on_each_member's_sign": {"agree": 5, "disagree": 0}, "on_each_pair's_order": {"agree": 10, "disagree": 0}, "mean_difference": -0.032, "mean_absolute_difference_as_percent_of_the_mean_size": 1.8, "mean_absolute_difference_in_changes_between_members_as_percent_of_their_mean_size": 5.6}, "r²SCAN-D4 against ωB97M-V": {"on_each_member's_sign": {"agree": 5, "disagree": 0}, "on_each_pair's_order": {"agree": 10, "disagree": 0}, "mean_difference": 0.012, "mean_absolute_difference_as_percent_of_the_mean_size": 3.6, "mean_absolute_difference_in_changes_between_members_as_percent_of_their_mean_size": 13.8}, "B2GP-PLYP-D3(BJ) against ωB97M-V": {"on_each_member's_sign": {"agree": 5, "disagree": 0}, "on_each_pair's_order": {"agree": 10, "disagree": 0}, "mean_difference": 0.086, "mean_absolute_difference_as_percent_of_the_mean_size": 2.6, "mean_absolute_difference_in_changes_between_members_as_percent_of_their_mean_size": 6.8}}}]}